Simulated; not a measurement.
{"formula": "WRu6Al5", "space_group": "Cmmm", "property": "Bader charges", "method": {"name": "r²SCAN, with Bader's analysis of the density", "program": "our DFT code", "known_error": "In our tests on over 100 crystals, our DFT code's and VASP's mean charges of an element differed by 0.01 e in the median, and by about 0.3 e at most, in perchlorates, where our DFT code's match a calculation with all the electrons."}, "notes": ["Sites are numbered by element in the order of the structure's list, and are given only where an element's atoms differ by 0.05 e or more.", "A Bader charge is not an oxidation state: in a salt it's usually smaller, and in an alloy it also counts how the atoms share the space.", "Our own script averages the atoms' charges, and gives any maximum of the density on a bond between two like atoms of a non-metal or metalloid to those atoms.", "Electrons between the atoms, as in an electride, count as an atom's unless the density has a maximum there.", "The values leave out spin–orbit coupling."], "values": {"mean_charges_e": {"W": 0.91, "Ru": -1.86, "Al": 2.05}, "charges_of_unlike_sites_e": {"Ru1": -1.75, "Ru2": -1.92, "Al1": 2.05, "Al2": 2.08, "Al3": 2.02}, "mean_basin_volumes_Å3": {"W": 13.3, "Ru": 20.7, "Al": 5.0}}, "structure": {"cell": {"a": 4.251, "b": 12.709, "c": 6.013}, "sites": [["W", "2a", 0, 0, 0], ["Ru", "4l", 0, 0.5, 0.2513], ["Ru", "8n", 0, 0.1666, 0.2513], ["Al", "2d", 0, 0, 0.5], ["Al", "4i", 0, 0.332, 0], ["Al", "4j", 0, 0.3344, 0.5]], "relaxed_in": "r²SCAN", "starting_structure": "a calculated one from the Alexandria database"}, "ground_state": {"method": "r²SCAN", "program": "our DFT code", "energy_above_hull_meV_per_atom": 0, "magnetic_order": "none"}, "repeats": [{"of": "Bader's analysis", "report": ["The program critic2 divided VASP's r²SCAN density of our DFT code's structure among the atoms by Bader's method.", "Bader charges, in e, as each element's mean: W +0.90, Ru −1.85 and Al +2.04.", "Where an element's atoms differ, their charges by site are: Ru1 −1.73, Ru2 −1.91, Al1 +2.04, Al2 +2.07 and Al3 +2.01."]}], "run_times": {"this_property": ["Our DFT code, r²SCAN single point with Bader charges (12 atoms, 540 k-points): 57 s on 4 vCPUs (AMD EPYC)."]}}